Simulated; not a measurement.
{"formula": "Ag2CdZn3Ga2S8", "space_group": "P1", "property": "elastic stiffness", "method": {"name": "r²SCAN, from the stresses under strains of about 1% with the atoms relaxed, at 0 K", "program": "dft", "known_error": "In our tests of r²SCAN on semiconductors and insulators without moments, the bulk modulus was typically 6% from the measured one (167 crystals), and the shear modulus 4%, mostly too high (57)."}, "notes": ["The constants are the independent ones, in Voigt's notation, with x along a and y in the plane of a and b.", "The first three moduli are a polycrystal's, as Hill's means of Reuss's and Voigt's bounds, and they give the sound speeds and the Debye temperature. The hydrostatic bulk modulus is a single crystal's, in the limit of zero pressure. The minimum conductivity is Cahill's estimate of what vibrations alone would carry in the same solid fully disordered, at high temperature, and isn't the crystal's.", "An elastically stable crystal can still have unstable vibrations.", "The remaining notes are on the crystal's structure and ground state.", "r²SCAN puts Cu's and Ag's filled d levels too high, so such a compound's gap is typically 0.6 to 1.1 eV too narrow, and can close."], "structure": {"cell": {"a": 6.421, "b": 6.683, "c": 7.917, "alpha": 90.15, "beta": 90.03, "gamma": 89.86}, "sites": [["Ag", "1a", 0, 0, 0], ["Ag", "1a", 0.4882, 0.3203, 0.515], ["Cd", "1a", 0.9903, 0.4999, 0.2605], ["Zn", "1a", 0.4889, 0.8412, 0.2557], ["Zn", "1a", 0.4868, 0.833, 0.7584], ["Zn", "1a", 0.9888, 0.4995, 0.7581], ["Ga", "1a", 0.4896, 0.3445, 1.0032], ["Ga", "1a", 0.985, 0.9879, 0.5137], ["S", "1a", 0.3424, 0.9647, 0.5087], ["S", "1a", 0.3532, 0.5067, 0.775], ["S", "1a", 0.3851, 0.5047, 0.2431], ["S", "1a", 0.3915, 0.0129, 0.0058], ["S", "1a", 0.8438, 0.3524, 0.9934], ["S", "1a", 0.8523, 0.8547, 0.2726], ["S", "1a", 0.8528, 0.823, 0.7412], ["S", "1a", 0.8839, 0.3138, 0.5241]], "relaxed_in": "r²SCAN", "starting_structure": "a calculated one from the Materials Project"}, "values": {"bulk_modulus_GPa": 70.4, "shear_modulus_GPa": 25.4, "young_modulus_GPa": 68.0, "poisson_ratio": 0.34, "elastically_stable": true, "elastic_constants_GPa": {"C11": 126, "C12": 45.6, "C13": 48.5, "C22": 103, "C23": 56.4, "C33": 104, "C44": 24.8, "C55": 22.9, "C66": 20.9, "C14": 0.0, "C15": 0.2, "C16": 0.9, "C24": 0.4, "C25": -0.2, "C26": 0.4, "C34": -0.2, "C35": -0.1, "C36": 0.2, "C45": -0.1, "C46": 0.1, "C56": 0.0}, "density_g_per_cm3": 4.5, "hydrostatic_bulk_modulus_GPa": 70.3, "bulk_modulus_bounds_GPa": [70.3, 70.5], "shear_modulus_bounds_GPa": [24.8, 25.9], "universal_anisotropy_index": 0.22, "bulk_over_shear_modulus": 2.77, "young_moduli_along_x_y_z_GPa": [98.2, 68.9, 68.2], "linear_compressibilities_along_x_y_z_per_TPa": [4.2, 5.21, 4.82], "longitudinal_sound_speed_km_per_s": 4.81, "transverse_sound_speed_km_per_s": 2.38, "mean_sound_speed_km_per_s": 2.67, "debye_temperature_K": 287, "minimum_lattice_thermal_conductivity_W_per_m_K": 0.69}, "ground_state": {"method": "r²SCAN", "program": "dft", "energy_above_hull_meV_per_atom": 8, "magnetic_order": "none"}, "run_times": {"this_property": ["r²SCAN relaxation in a fixed cell for the elastic constants, 13 runs (16 atoms, 60 k-points): from 17 s (4 steps) to 37 s (5 steps) on 16 vCPUs, summing to 6.0 min."]}}